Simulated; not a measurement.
{"formula": "HfMoMn4", "space_group": "F-43m", "property": "plasma frequency and Fermi velocity", "method": {"name": "r²SCAN", "program": "The DFT code and BoltzTraP2 26.3.1", "known_error": "In our tests on 28 metals, its plasma frequencies missed the measured ones by 13% in the median and were mostly too high, most of all in the magnets Fe and FeSn, at 1.7 and 2.6 times the measured."}, "notes": ["BoltzTraP2 interpolated the bands from 490 irreducible k-points. The sums over the Fermi surface are at 300 K, without spin–orbit coupling, averaged over magnetic domains. The plasma frequency is Drude's, unscreened. All electrons are taken to have one mean free path λ, which isn't calculated. Correlations that make electrons heavier are left out.", "These are the figures of the magnetic order that is given, and can change much with that order.", "The remaining notes are on the crystal's structure and ground state.", "r²SCAN can give a metal moments that are too large, or that the real one lacks, and can choose the wrong order.", "r²SCAN's large moments on Mn made several metals' volumes over 5% too large in our tests."], "caution": "The crystal's structure or ground state is in some doubt; see the notes after the results.", "values": {"plasma_frequency_eV": 1.69, "rms_fermi_velocity_1e5_m_per_s": 1.63, "resistivity_times_mean_free_path_1e-16_ohm_m2": 30.9}, "structure": {"cell": {"a": 7.093}, "sites": [["Hf", "4a", 0, 0, 0], ["Mo", "4c", 0.25, 0.25, 0.25], ["Mn", "16e", 0.6249, 0.6249, 0.6249]], "relaxed_in": "r²SCAN", "starting_structure": "a calculated one from the Alexandria database"}, "ground_state": {"method": "r²SCAN", "program": "dft", "energy_above_hull_meV_per_atom": 82, "magnetic_order": "antiferromagnetic"}, "notes_on_the_results": {"notes": ["On their own k-mesh, these sums have 0.60 states per eV and atom at the Fermi level.", "The remaining notes are on the crystal's structure and ground state.", "In its magnetic order, a distortion strains the crystal by up to 1.0% and shifts atoms by up to 0.05 Å, which is averaged out in the structure that is given."]}, "run_times": {"this_property": ["r²SCAN single point with band energies, 5 runs (12 atoms, 500 k-points, spin-polarised): from 66 s (bands at 80 k-points) to 1.9 min (bands at 320 k-points) on 16 vCPUs, summing to 7.1 min.", "BoltzTraP2, band interpolation and Boltzmann transport, 3 runs (12 atoms, 16 bands): from 4 s (80 irreducible k-points) to 5 s (490 irreducible k-points) on 4 vCPUs (AMD EPYC), summing to 13 s.", "Together these used 1.9 vCPU-hours."]}}